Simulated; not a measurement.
{"step": "SiH3Cl* → SiH3* + Cl*", "covered_by": "CH2CHCH2*, 4 in the cell, or 3.4 a nm²", "face": "CoSi(100)", "about": "Part of a network of reactions for the thermal atomic layer deposition of CoSi on itself. The slab was cut from the crystal at rev-vdW-DF2's lattice (a = 4.419 Å), and is 7.5 Å thick, with its lowest 50% of atoms held and Co and Si outermost. In rev-vdW-DF2 it had the lowest surface energy, by only 1 to 3%, of 29 endings of 6 low-index faces that aren't polar, each in its smallest cell, at chemical potentials midway between those of the film's equilibria with its two neighbouring solids. In rev-vdW-DF2's tests of this slab with Cl, CO and an adatom, a finer k-mesh than the energies' moved an energy of adsorption by up to 0.008 eV (0.5%), a wider cell (where the site was the same) by 0.005 eV (0.3%), and more held layers by 0.01 eV (0.7%), where the percentages are of those energies' mean size. The clean slab has no moment in rev-vdW-DF2, but r²SCAN+rVV10 has a magnetic state that is 20 meV an atom lower, which isn't used.", "method": "Plane-wave PAW DFT in our DFT code. rev-vdW-DF2 made the structures and vibrations, from starts that learned potentials proposed, and r²SCAN+rVV10, optB88-vdW and RPBE are single points on those structures. optB88-vdW is close kin to rev-vdW-DF2, so their agreement shows little. RPBE has no dispersion, so it binds large fragments too weakly, to the slab and to each other. A star marks what is adsorbed. Energies are electronic, with no zero-point energy unless they say so. PET-MAD ran with D3 dispersion. The slab is Co48Si48, with its lowest 48 atoms held, in a cell of 1.17 nm² by 25 Å, with a dipole correction. Its k-mesh is 2×2 shifted for structures and 3×3 for energies, which are extrapolated from a Gaussian smearing of 0.2 eV. Each energy had a search for lower electronic states. rev-vdW-DF2's also tested for a magnet, and the other methods have spin only where it found one. In a bond or a structure the slab's atoms are marked (s) and the layer's (l), and z is from the slab's highest atom under the layer alone. Atoms count as bonded within 1.22 times the sum of their covalent radii plus 0.1 Å, and hollows of different stacking aren't told apart. Wavenumbers are with the slab held still, so by the reduced mass the stretch of a bond to one of its atoms is too low, by up to about half where that atom is much the lighter. The layer is held still too, so the stretch of a heavy atom's bond to one of its light atoms can be several times too low. The layer's copies are spectators, and whatever the equation names is added to them. Every structure has that same count, which stay whole on the slab but are arranged anew, and its energy is taken against the layer alone, as its own search arranged it, which needn't be the lowest way. What is added can squeeze the spectators into the rest of a small cell, which can cost more than on a wide face at this coverage. Only a metal atom that is added, bare or in a complex, may bond to spectators, and not if one of its ligands is their like. Any other bond to one counts as another species, and so as another step. Whether such a layer would form, or last at a process's temperature, isn't tested here. Each reactant and product is at its lowest found, in a cell of its own with the whole layer. But SiH3Cl* was sought by landing the free molecule, so a lower form may lie behind a barrier. A path may pass through such a form, and the values still count from the given one.", "the_layer_alone_in_rev-vdW-DF2": {"copies_by_their_bonds": {"C to 1 Co (×2); C to 1 Si": 4}}, "search": "The learned potential PET-MAD began 18 scans and 40 guesses with the bonds half made, tried tops in 80 further arrangements of the spectators, and refined the lowest. DFT tried 3 of its lowest paths, and a lower one may exist. Moves between sites, of the spectators too, are taken to be faster than the step.", "known_errors": ["Against 15 barriers of small molecules on Ru, Rh, Ir and NiAl, derived from measurements (three are those of functionals that match molecular beams, one of them RPBE), the mean absolute error was 0.41 eV (46% of the mean size) in rev-vdW-DF2, 0.50 (55%) in r²SCAN+rVV10, 0.35 (39%) in optB88-vdW and 0.16 (18%) in RPBE. On average rev-vdW-DF2 put the 7 from the gas 0.56 eV (77%) too low, the 5 splittings on the surface 0.29 eV (31%) too low and the 3 recombinations 0.28 eV (22%) too high. In rev-vdW-DF2, 29 differences between them of over 0.2 eV (0.87 on average) were 58% off, and 86% had the right sign. So rev-vdW-DF2 missed our pass mark (0.2 eV and 25%, with differences under 50% off and 85% right in sign). RPBE met it. Trends between faces are barely tested. No measured case had a halogen, a precursor or a large ligand, or was on Mo or a silicide.", "That check is of clean faces. Among spectators only two values were checked, water's binding among O on Ru and CO's barrier to burning among O on Rh (with 0.44 of a layer, against the measured 0.5), and the mean absolute error was 0.18 eV (20% of the mean size) in rev-vdW-DF2, 0.33 (37%) in r²SCAN+rVV10, 0.18 (21%) in optB88-vdW and 0.27 (30%) in RPBE. These are too few for a pass.", "A lower arrangement may exist. A fragment that is no step's reactant has seldom had such a start.", "Of 161 random states and tops on covered faces, a search twice as long from another seed found one lower by over 0.1 eV for 29 (18%), by 1.12 eV at most, and only a higher one for 25. It found one for 1 of the 2 that had none.", "In 14 random cases with no spin in the narrower cells, VASP's r²SCAN+rVV10 gave the saddles' heights over their two ends within 0.008 eV of this program's on average (1.0% of their mean size), and 0.04 eV at worst."], "outcome": "The top is a saddle that was converged on DFT's forces, with a negative curvature along its mode. DFT relaxations from its two sides gave the structures before and after it. Those could stop at 0.05 eV/Å, so either may be a shelf and no true minimum.", "top_above_the_reactants_eV": {"covered": {"rev-vdW-DF2": 0.7, "r²SCAN+rVV10": 0.77, "optB88-vdW": 0.69, "RPBE": 0.81, "range": "0.12 eV, 16% of their mean size (0.08 eV without RPBE)"}, "clean": {"rev-vdW-DF2": 0.4, "r²SCAN+rVV10": 0.44, "optB88-vdW": 0.38, "RPBE": 0.38}}, "top_above_the_free_molecule_eV": {"covered": {"rev-vdW-DF2": -0.24, "r²SCAN+rVV10": -0.4, "optB88-vdW": -0.19, "RPBE": 1.33, "range": "1.73 eV, 320% of their mean size (0.21 eV without RPBE)", "signs": "differ, but only by RPBE's"}, "clean": {"rev-vdW-DF2": -1.17, "r²SCAN+rVV10": -1.34, "optB88-vdW": -1.11, "RPBE": -0.36}}, "top_above_the_products_eV": {"covered": {"rev-vdW-DF2": 0.97, "r²SCAN+rVV10": 1.12, "optB88-vdW": 0.92, "RPBE": 1.08, "range": "0.20 eV, 20% of their mean size (0.20 eV without RPBE)"}, "clean": {"rev-vdW-DF2": 0.45, "r²SCAN+rVV10": 0.59, "optB88-vdW": 0.34, "RPBE": 0.42}}, "reaction_energy_eV": {"covered": {"rev-vdW-DF2": -0.27, "r²SCAN+rVV10": -0.36, "optB88-vdW": -0.23, "RPBE": -0.27, "range": "0.13 eV, 46% of their mean size (0.13 eV without RPBE)", "signs": "agree"}, "clean": {"rev-vdW-DF2": -0.06, "r²SCAN+rVV10": -0.15, "optB88-vdW": 0.04, "RPBE": -0.04}}, "rise_of_the_top_from_the_clean_face_eV": {"rev-vdW-DF2": 0.93, "r²SCAN+rVV10": 0.94, "optB88-vdW": 0.92, "RPBE": 1.68, "range": "0.76 eV, 68% of their mean size (0.02 eV without RPBE)", "signs": "agree"}, "entrance": "PET-MAD pressed the molecule through the layer onto the slab and lifted it off in several ways, and DFT relaxed only the highest point of the lowest one or two, with the height of its centre held and springs that keep its bonds from stretching far, which can raise it. A point whose layer then moved by over 0.8 Å is passed over, so the easiest way in may be lower. It lay 5.0 Å from the slab, and at -0.16 eV against the free molecule in rev-vdW-DF2. So no clear barrier over the gas was seen, but the potential may hide one further in. The layer moved by up to 0.3 Å in that relaxation, so a point further in may lie higher.", "rates": {"about": "By transition-state theory, at kT/h over the highest in free energy of the top and the two sides, with no tunnelling, diffusion or count of equivalent paths. Where two fragments meet, a constant is per site, and is to be multiplied by both coverages. The adsorbate's atoms vibrate harmonically on a rigid slab, with imaginary modes and those under 50 cm⁻¹ raised to that, which understates the entropy of what is loosely bound. They leave out the layer's own vibrations and the entropy of its arrangements.", "°C": [200, 300, 400], "forward": {"rev-vdW-DF2_zero_point_change_to_the_top_eV": -0.01, "rev-vdW-DF2_prefactor_over_the_top_at_300_°C_per_s": "2.4e+12", "log10_rate_constant_per_s": {"rev-vdW-DF2": [5.0, 6.3, 7.2], "r²SCAN+rVV10": [4.3, 5.7, 6.7], "optB88-vdW": [5.1, 6.4, 7.3], "RPBE": [3.8, 5.3, 6.4], "range": [1.3, 1.1, 0.9], "range_without_RPBE": [0.8, 0.7, 0.6]}}, "backward": {"rev-vdW-DF2_zero_point_change_to_the_top_eV": 0.02, "rev-vdW-DF2_prefactor_over_the_top_at_300_°C_per_s": "3.4e+12", "log10_rate_constant_per_s": {"rev-vdW-DF2": [2.0, 3.9, 5.2], "r²SCAN+rVV10": [0.4, 2.5, 4.0], "optB88-vdW": [2.5, 4.3, 5.5], "RPBE": [0.8, 2.9, 4.3], "range": [2.1, 1.8, 1.5], "range_without_RPBE": [2.1, 1.8, 1.5]}}, "from_the_gas": {"about": "Of an ideal gas that is trapped at every collision, and then either leaves or takes this step, on 15 sites a nm². It assumes a free way to where the path begins, which may be a ready hole in the layer, so the real chance may be orders of magnitude lower.", "collisions_per_site_and_s_at_10_Pa": [9900.0, 9000.0, 8300.0], "log10_chance_per_collision_if_the_way_in_is_free": {"rev-vdW-DF2": [-2.3, -2.6, -2.8], "r²SCAN+rVV10": [-0.7, -1.2, -1.6], "optB88-vdW": [-2.8, -3.1, -3.2], "RPBE": [-19.0, -16.4, -14.5], "range": [18.3, 15.2, 12.9], "range_without_RPBE": [2.1, 1.9, 1.6]}}}, "in_rev-vdW-DF2": {"apart": {"SiH3Cl*": "Si to 1 Co and 1 Si; H to 1 Co; Cl to 1 Co", "Cl*": "Cl to 1 Co", "SiH3*": "Si to 2 Co and 1 Si; H to 1 Co"}, "along_the_path": {"before": {"eV_against_the_top_on_the_structures_mesh": -0.68, "parting_Si1–Cl5_Å": 2.26, "bonded": "Si to 1 Co and 1 Si; H to 1 Co; Cl to 1 Co"}, "top": {"eV_against_the_top_on_the_structures_mesh": 0.0, "parting_Si1–Cl5_Å": 3.15, "bonded": "Si to 1 Co and 1 Si; H to 1 Co; Cl to 1 Co"}, "after": {"eV_against_the_top_on_the_structures_mesh": -0.08, "parting_Si1–Cl5_Å": 3.48, "bonded": "Si to 1 Co and 1 Si; H to 1 Co; Cl to 1 Co"}}, "at_the_top": {"bonds_to_the_slab_Å": {"Si1–Co(s)": [2.26], "Si1–Si(s)": [2.52], "H3–Co(s)": [1.63], "Cl5–Co(s)": [2.22]}, "own_bonds_Å": {"Si1–H2": 1.48, "Si1–H3": 1.64, "Si1–H4": 1.5}, "bader_charge_e": -0.49, "bader_charges_e": {"Si1": 1.84, "H2": -0.63, "H3": -0.51, "H4": -0.64, "Cl5": -0.55}, "work_function_eV": {"the_layer_alone": 4.07, "with_it": 4.44}, "wavenumbers_cm-1": "97i 126 153 164 241 280 392 508 574 671 967 1224 1556 2137 2195", "to_the_nearest_spectators_Å": ["Cl5–H(l) 2.41", "Cl5–H(l) 2.46", "Si1–H(l) 2.87"], "structure_Å": "Si1 0.00 0.00 1.86; H2 0.11 -1.01 2.93; H3 1.51 0.24 1.28; H4 -0.25 1.27 2.60; Cl5 -1.67 -2.68 1.85; Si(s) -1.25 0.75 -0.20; Co(s) 0.93 -0.14 -0.20; Co(s) -2.14 -3.28 -0.23; H(l) -4.00 -2.70 2.45; H(l) -1.15 -5.02 2.42; H(l) 1.16 2.62 2.02"}}, "notes": ["In RPBE the reactant lies above the free molecule at this structure, so barriers and rates from that state mean little there."], "doubts": ["Some of these results are doubtful; see the notes after them."], "notes_on_the_results": {"doubts": ["On PET-MAD 7 of 56 starts of SiH3Cl* broke up, so it may split where it reaches the slab, as most of those starts put it in a ready hole in the layer. Its state is only the lowest that stayed whole.", "On PET-MAD 18 of 40 starts of SiH3Cl* on the clean face broke up, so it may split as it lands. Its state is only the lowest that stayed whole."]}, "run_times": ["a search for a fragment's layers with the learned potential PET-MAD (176 atoms): 5,891 s on 16 vCPUs (AMD EPYC).", "anneals by molecular dynamics, and relaxations with a learned potential, and not DFT (128 atoms): 136 s on one shared H100.", "relaxations with a learned potential, and not DFT (128 atoms): 2 s on one shared H100.", "rev-vdW-DF2 relaxation of a slab in our DFT code, 5 runs (128 atoms): 134 to 359 s each on 16 vCPUs (AMD EPYC, Intel Xeon).", "rev-vdW-DF2 single point on a slab in our DFT code, with a search for lower electronic states, 4 runs (128 to 133 atoms): 40 to 891 s each on 16 vCPUs (AMD EPYC, Intel Xeon).", "a search for a fragment's poses with the learned potential PET-MAD (101 atoms): 485 s on 16 vCPUs (AMD EPYC).", "a search for a step's saddles with the learned potential PET-MAD, 2 runs (101 to 133 atoms): 586 to 1,964 s each on 16 vCPUs (AMD EPYC).", "a search for a fragment's poses among spectators with the learned potential PET-MAD (133 atoms): 837 s on 16 vCPUs (AMD EPYC).", "rev-vdW-DF2 search for a saddle and its ends in our DFT code, with the learned potential PET-MAD choosing the steps (133 atoms): 768 s on 16 vCPUs (AMD EPYC).", "r²SCAN+rVV10 single point on a slab in our DFT code, with a search for lower electronic states, 2 runs (128 to 133 atoms): 271 to 297 s each on 16 vCPUs (Intel Xeon).", "optB88-vdW single point on a slab in our DFT code, with a search for lower electronic states, 2 runs (128 to 133 atoms): 65 to 144 s each on 16 vCPUs (Intel Xeon).", "RPBE single point on a slab in our DFT code, with a search for lower electronic states, 2 runs (128 to 133 atoms): 55 to 77 s each on 16 vCPUs (AMD EPYC).", "rev-vdW-DF2 force constants of an adsorbate by finite differences in our DFT code (133 atoms): 1,335 s on 16 vCPUs (Intel Xeon)."]}